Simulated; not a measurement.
{"formula": "Cs2Pu2O7", "space_group": "C2/m", "property": "relaxed structure and formation energy", "method": {"name": "r²SCAN", "program": "dft", "known_error": "On compounds of Pa to Cm in our tests, with or without rVV10, it missed over 50 measured formation enthalpies by 0.07 to 0.08 eV per atom and 147 volumes by 2.2% on average."}, "notes": ["A learned potential took the relaxation's first steps, and DFT finished it. No distortion of lower symmetry was looked for, except any that an order of spins or orbitals brings, so the crystal may be unstable against one.", "The hull is built from a list of measured and predicted phases of these elements, in the same method. Most of those were relaxed by a learned potential and then loosely by DFT, which in a few left the potential's cell as it was.", "In our tests the cohesive energies of Th to Cm missed by up to 1 eV per atom.", "The density takes Pu's mass number as 244.", "A label such as O1 counts that element's sites, in the structure's order.", "The formation energy is relative to bcc Cs, distorted δ-Pu (not its usual form, antiferromagnetic in r²SCAN, unlike the real metal) and O₂ molecules.", "Our list of phases has no other structure of this formula, so none was compared.", "A partly filled 5f shell has several states in r²SCAN, and a calculation can end in one that is up to 0.1 eV per atom above the lowest, with another gap and another ranking of the magnetic orders.", "The moments on plutonium are the spins alone, without the orbital moment, which opposes the spin and is usually as large or larger. The real moments on plutonium, and their order, may be quite different, or they may vanish.", "Plutonium has no stable isotope, so this crystal is radioactive.", "r²SCAN can choose the wrong magnetic order, or give one to a crystal that really has none."], "caution": "Some of these results are doubtful; see the notes after them.", "structure": {"cell": {"a": 14.283, "b": 4.393, "c": 7.375, "beta": 114.12}, "sites": [["Cs", "4i", 0.4053, 0, 0.6124], ["Pu", "4i", 0.1507, 0, 0.9921], ["O", "2a", 0, 0, 0], ["O", "4i", 0.0927, 0, 0.7229], ["O", "4i", 0.2058, 0, 0.261], ["O", "4i", 0.3122, 0, 0.003]], "relaxed_in": "r²SCAN", "before_relaxation": {"source": "a guess, made by putting other elements into another crystal's structure, and relaxing or resizing it with learned potentials", "space_group": "C2/m", "cell": {"a": 14.193, "b": 4.359, "c": 7.623, "beta": 113.08}, "sites": [["Cs", "4i", 0.4008, 0, 0.6018], ["Pu", "4i", 0.1495, 0, 0.9925], ["O", "2a", 0, 0, 0], ["O", "4i", 0.0929, 0, 0.7308], ["O", "4i", 0.2031, 0, 0.2541], ["O", "4i", 0.3129, 0, 0.0026]]}}, "values": {"formation_energy_eV_per_atom": -2.6, "energy_above_hull_meV_per_atom": 0, "cohesive_energy_eV_per_atom": 5.12, "band_gap_eV": 0.64, "gap_is_direct": false, "least_direct_gap_eV": 0.8, "density_g_per_cm3": 6.81, "volume_Å3_per_atom": 19.2, "magnetic_order": "ferromagnetic", "kind_of_order_is_decided_in_this_method": false, "net_moment_μB_per_formula_unit": 4.0, "dimensions_of_bonding": 3, "is_polar": false, "nearest_neighbours_Å": {"Pu–O": 1.81, "Cs–O": 2.97}, "neighbours": {"Cs": "9 O at 2.97 to 3.42 Å [1 more O at 3.63 Å]", "Pu": "6 O (2 at 1.81 and 4 at 2.18 to 2.28 Å, the nearest two 179° apart) [PuO₆ octahedron, uneven bonds, angles 77 to 103°]", "O1": "2 Pu at 2.18 Å (180° apart) and 4 Cs at 3.42 Å", "O2": "1 Pu at 1.81 Å and 4 Cs (2 at 3.30 and 2 at 3.32 Å)", "O3": "1 Pu at 1.81 Å and 3 Cs (1 at 2.97 and 2 at 3.07 Å)", "O4": "3 Pu (2 at 2.26 and 1 at 2.28 Å)"}, "shortest_distances_of_other_pairs_Å": {"Pu–Pu": 3.55, "Cs–Cs": 3.71, "Cs–Pu": 3.98}, "lowest_mixture_of_other_formulas": [{"formula": "CsPuO4", "space_group": "P2_1/c", "share_of_atoms": 0.545, "formation_energy_eV_per_atom": -2.418, "structure_is_by_analogy": true}, {"formula": "Cs2PuO4", "space_group": "I4/mmm", "share_of_atoms": 0.318, "formation_energy_eV_per_atom": -2.454, "structure_is_from": "the Materials Project"}, {"formula": "PuO2", "space_group": "Fm-3m", "share_of_atoms": 0.136, "formation_energy_eV_per_atom": -3.581, "structure_is_from": "the Materials Project"}], "energy_above_that_mixture_meV_per_atom": -12}, "notes_on_the_results": {"notes": ["Through its 6 O, Pu shares edges with 2 Pu, and corners with 3 Pu (Pu–O–Pu 154 to 180°). That count leaves out Cs.", "The relaxed crystal is itself among the listed phases, one built by analogy with a form of Cs₂U₂O₇.", "The magnetic order is undecided, since an order that lay near or below parallel spins in rougher runs has no final run on this structure.", "The gap depends on the magnetic order: on the k-points of the final runs in r²SCAN, an order with opposed spins at +12.8 meV per Pu has a gap about 0.3 eV wider than the given order's.", "A distortion to a lower symmetry strains the crystal by up to 0.4% and shifts atoms by up to 0.03 Å, which is averaged out in the structure that is given.", "The band gap is indirect, from Γ to the zone-boundary point k = (0.5, 0.5, 0). Both edges of the gap belong to the majority spin. The least direct gap within one spin lies at Γ. r²SCAN puts the filled 5f levels of plutonium too high and the empty ones too low, so the real gap may be much wider than r²SCAN's, as it was by 1.5 to 2 eV in our tests of three dioxides. Here k is in the reciprocal axes of the conventional cell.", "Its bands and formation energy have no values with spin–orbit coupling, since the further runs for that didn't find the crystal's gap again, even without the coupling. In r²SCAN their gaps are 0.56 eV with it and 0.68 eV without it, on their own k-mesh."]}, "run_times": {"relaxation_and_ground_state": ["The learned potential PET-OMat, first guess at the structure, which DFT may not use (11 atoms): 10 s on 4 vCPUs (Intel Xeon).", "r²SCAN single point, 4 runs (11 atoms): from 14 s (96 k-points, light settings) to 65 s (96 k-points, spin-polarised, light settings) on 4 vCPUs (Intel Xeon), summing to 2.9 min.", "r²SCAN single point, 30 runs (spin-polarised): from 12 s (22 atoms, 48 k-points, light settings) to 3.3 min (22 atoms, 100 k-points) on 16 vCPUs, summing to 28 min.", "r²SCAN relaxation, 4 runs (spin-polarised): from 68 s (11 atoms, 200 k-points, 6 steps) to 3.9 min (22 atoms, 3×3×3 k-mesh, 6 steps) on 16 vCPUs, summing to 11 min.", "r²SCAN single point with band energies, 4 runs (11 atoms, spin-polarised): from 27 s (60 k-points, bands at 16 k-points) to 95 s (200 k-points, bands at 54 k-points) on 16 vCPUs (AMD EPYC), summing to 4.5 min.", "r²SCAN+SOC single point with band energies (11 atoms, 60 k-points, bands at 16 k-points): 2.8 min on 16 vCPUs (AMD EPYC).", "Together these used 13 vCPU-hours."]}}